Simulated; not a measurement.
{"formula": "HgIn2ThBr6", "space_group": "P1", "property": "electric field gradients and quadrupole couplings", "method": {"name": "r²SCAN+rVV10", "program": "dft", "known_error": "In our tests on 74 crystals, 83 quadrupole couplings of various elements lay typically 10% from the measured ones, and within 25% four times in five, though small ones can be far off."}, "notes": ["The gradients are for atoms at rest. Vzz is the tensor's principal value of largest size. A coupling is the size of eQVzz/h, for the isotope's tabulated quadrupole moment Q (Stone, IAEA, INDC(NDS)-0833, 2021). A site's number counts its element's sites in the structure's order. The gradients are calculated with harder PAW data than usual, which can change the gradients at elements other than Hg by about a tenth.", "Spin–orbit coupling is left out, which can move the gradients at and beside Hg, In and Th. In our tests it moved some heavy elements' by next to nothing, and Bi's in Bi₂Se₃ by over half."], "caution": "Some of these results are doubtful; see the notes after them.", "values": {"sites": {"In1": {"Vzz_1e21_V_per_m2": -28.4, "asymmetry": 0.12, "isotope": "115In", "quadrupole_coupling_size_MHz": 530, "highest_NQR_line_MHz": 88.2}, "In2": {"Vzz_1e21_V_per_m2": -33.0, "asymmetry": 0.16, "isotope": "115In", "quadrupole_coupling_size_MHz": 616, "highest_NQR_line_MHz": 102}, "Th": {"Vzz_1e21_V_per_m2": 6.94, "asymmetry": 0.66, "isotope": "229Th", "quadrupole_coupling_size_MHz": 522, "highest_NQR_line_MHz": 146}, "Br1": {"Vzz_1e21_V_per_m2": -9.67, "asymmetry": 0.73, "isotope": "79Br", "quadrupole_coupling_size_MHz": 72.2, "highest_NQR_line_MHz": 39.1}, "Br2": {"Vzz_1e21_V_per_m2": -5.54, "asymmetry": 0.4, "isotope": "79Br", "quadrupole_coupling_size_MHz": 41.3, "highest_NQR_line_MHz": 21.2}, "Br3": {"Vzz_1e21_V_per_m2": -8.92, "asymmetry": 0.56, "isotope": "79Br", "quadrupole_coupling_size_MHz": 66.6, "highest_NQR_line_MHz": 35.0}, "Br4": {"Vzz_1e21_V_per_m2": -8.22, "asymmetry": 0.94, "isotope": "79Br", "quadrupole_coupling_size_MHz": 61.4, "highest_NQR_line_MHz": 34.9}, "Br5": {"Vzz_1e21_V_per_m2": -10.3, "asymmetry": 0.5, "isotope": "79Br", "quadrupole_coupling_size_MHz": 77.2, "highest_NQR_line_MHz": 40.2}, "Br6": {"Vzz_1e21_V_per_m2": 9.25, "asymmetry": 0.88, "isotope": "79Br", "quadrupole_coupling_size_MHz": 69.1, "highest_NQR_line_MHz": 38.7}}}, "structure": {"cell": {"a": 7.486, "b": 7.054, "c": 9.402, "alpha": 112.21, "beta": 122.93, "gamma": 100.81}, "sites": [["Hg", "1a", 0, 0, 0], ["In", "1a", 0.5994, 0.0077, 0.7136], ["In", "1a", 0.3248, 1.0038, 0.3417], ["Th", "1a", 1.2383, 0.4954, 0.7683], ["Br", "1a", 0.2972, 0.5427, 0.1079], ["Br", "1a", -0.0002, -0.0005, 0.524], ["Br", "1a", 0.2125, 0.4948, 0.4536], ["Br", "1a", 0.4905, -0.0011, -0.009], ["Br", "1a", 0.6997, 0.5062, -0.0391], ["Br", "1a", 0.7713, 0.4667, 0.5656]], "relaxed_in": "r²SCAN+rVV10", "starting_structure": "a calculated one from the Alexandria database"}, "ground_state": {"method": "r²SCAN+rVV10", "program": "dft", "energy_above_hull_meV_per_atom": 49, "magnetic_order": "none"}, "notes_on_the_results": {"notes": ["Where the asymmetry is near 1, Vzz's sign and axis say little.", "The remaining notes are on the crystal's structure and ground state.", "The crystal's relaxation moved far from the starting structure.", "The ground state's bands, in r²SCAN+rVV10, touch or overlap only slightly, and that functional can close a real gap."]}, "run_times": {"this_property": ["r²SCAN+rVV10 single point with electric field gradients (10 atoms, 150 k-points, 800 eV cutoff): 73 s on 16 vCPUs (AMD EPYC)."]}}